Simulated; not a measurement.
{"formula": "Ag3PO4", "space_group": "P-43n", "property": "lattice thermal conductivity", "of": {"temperature_K": 300}, "method": {"name": "harmonic phonons by finite displacements in r²SCAN", "program": "Our DFT code for the forces and phonopy 4.13 for the interpolation, with our own scripts for the force constants and sums", "known_error": "In our tests of r²SCAN, 11 of 136 crystals with a measured structure had an imaginary mode, and in 7 crystals whose lowest mode was at 20i to 73i cm⁻¹, VASP's lay within 9 cm⁻¹ of it."}, "notes": ["The remaining notes are on the crystal's structure and ground state.", "A real form can lie above another if it is made at high pressure or temperature. DFT can also misrank two forms, as r²SCAN puts rutile above anatase, and hcp Co above bcc.", "r²SCAN puts Cu's and Ag's filled d levels too high, so such a compound's gap is typically 0.8 to 1.5 eV too narrow, and can close."], "caution": "Some of these results are doubtful; see the notes after them.", "structure": {"cell": {"a": 6.019}, "sites": [["Ag", "6c", 0.25, 0.5, 0], ["P", "2a", 0, 0, 0], ["O", "8e", 0.1488, 0.1488, 0.1488]], "relaxed_in": "r²SCAN", "starting_structure": "a measured one from the Crystallography Open Database"}, "values": {"conductivity_W_per_m_K": null}, "ground_state": {"method": "r²SCAN", "program": "our DFT code", "energy_above_hull_meV_per_atom": 12, "magnetic_order": "none"}, "notes_on_the_results": {"notes": ["No conductivity was calculated, since the Boltzmann equation needs every phonon to be real.", "There are imaginary modes at 3 of the 4 wavevectors that were calculated. The lowest calculated mode is 30i cm⁻¹ at Γ. It has 85% of its kinetic energy on Ag and 12% on O. Ag moves furthest. So the crystal would distort at 0 K, unless zero-point motion prevents it. Heat can make such a structure stable, which harmonic phonons can't show.", "The remaining notes are on the crystal's structure and ground state.", "The crystal lies 12 meV per atom above another structure of this formula, one built by analogy with a form of Ag₃VO₄, in space group C2/c."]}, "run_times": {"this_property": ["Our DFT code, r²SCAN single point (16 atoms, 256 k-points): 10 s on 4 vCPUs (AMD EPYC).", "Our DFT code, r²SCAN single point, 22 runs: from 17 s (16 atoms, 256 k-points) to 93 s (32 atoms, 128 k-points) on 16 vCPUs, summing to 20 min.", "Our DFT code, r²SCAN DFPT permittivity and Born charges with their ground state (16 atoms, 256 k-points, 256-point k-mesh for the field's response in a reduced basis): 4.2 min on 16 vCPUs (AMD EPYC).", "phonopy, phonon spectrum and thermal properties from given force constants (16 atoms): 2 s on 4 vCPUs (AMD EPYC).", "phonopy, phonon density of states from given force constants (16 atoms): 1 s on 4 vCPUs (AMD EPYC).", "Together these used 6.4 vCPU-hours."]}}